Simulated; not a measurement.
{"film": "amorphous InGaZnO₄ of low density (5.53 g/cm³)", "defect": "one H in an oxygen vacancy", "method": "Plane-wave PAW DFT in VASP 6.6.1, with the potentials In_d, Ga_d_GW, Zn, O and H, at 450 eV, in a periodic amorphous cell of about 72 metal atoms, made self-consistent at the one k-point (¼, ¼, ¼). Each run begins with a rough one in PBEsol, which in a charged cell gives a BRMIX warning, as it starts from neutral atoms. Every run is a single point at a structure that r²SCAN relaxed in our DFT code, in a cell that a learned potential had quenched. A defect's structure is a minimum from a search about one site. It needn't be the lowest there, nor its charge the stable one. The cell has one defect for about 100 O, and a uniform background cancels any charge. Its O are matched to the perfect film's by the least movement, which also names any vacant site, and a distance from the defect is from the nearest of that site and its H. r²SCAN and LAK are meta-GGAs, and HSE06 is a screened hybrid. A quadrupole coupling, as NMR sees it, is C_Q = eQV_zz/h, where V_zz is the largest principal value in size of the electric field gradient at the nucleus, with the atoms at rest and no spin. η is that tensor's asymmetry, from 0 to 1, and near 1 the sign of C_Q means little. Q is 2.85783 for ²H, −25.58 for ¹⁷O, 772 for ¹¹⁵In, 107 for ⁷¹Ga and 122 for ⁶⁷Zn, in mb (Pyykkö, Mol. Phys. 116, 1328, 2018), the last good to 8%. The cores are frozen, so their polarisation is left out. The atoms described are any H, any hydroxyl's O, the nearest metal to any H on metal and, where electrons are trapped, the nearby metal or pair of metals whose spheres gain most s electrons in r²SCAN. Beside an H, those must also match the metals that hold the electrons in our DFT code. If that leaves no O or no metal, the most changed one is added, which is that within 4 Å whose 1s level the defect moves most, up or down. In, Ga and Zn count as bonded to O within 2.65, 2.35 and 2.5 Å, and to H within 2.45, 2.2 and 2.25, and H to O within 1.3.", "film's_making": "The film is modelled by 8 cubic, periodic and stoichiometric cells of 168 atoms, with no surface and no hydrogen of their own. A learned potential cooled each from a melt, at 10 K/ps from 1,900 to 700 K, in a swollen box that it then released, which left it less dense, with wider voids. r²SCAN relaxed the cells to zero pressure, though a cube keeps a shear stress of about 1 GPa, and aged them: it put a vacancy (neutral, and +2) or a proton at each O, or a hydride beside each metal atom, relaxed, undid that and relaxed again, and kept any form that was over 0.04 eV lower with no O–O or metal–metal bond. A wider search can still find lower ones. A sputtered or ALD film isn't made so, and its structure may differ.", "known_errors": "Against PySCF's r²SCAN with all electrons in 11 small molecules, the gradients at In, Ga and Zn were on average 10 to 12% too small with the usual potentials, and 2 to 4% with semicore ones, which free the next s and p shells. With either they were about 4% too small at O, and 3% too large at H. In four cells of amorphous InGaZnO₄, semicore potentials raised In's by 10%, Ga's by 9% and Zn's by 4%. No value here is corrected for that. In five defects' cells with the usual potentials, a cutoff of 600 eV or four k-points moved an element's in r²SCAN by under 1% on average. No larger cell was tried, and no second code has repeated a film.", "lab_check": "Against seven measured couplings of Zn, Ga and O in crystalline oxides and hydroxides, r²SCAN's median miss was 20%, which misses our bar of 15%, LAK's 20% and HSE06's 18%. r²SCAN's were 20 to 26% too small at three Ga, 43% at the one Zn, and up to 17% too large at three O. With semicore potentials, which we tried afterwards, its median miss was 18%. We found none at In or H, or in a film.", "series": "Quadrupole couplings: single H atoms in oxygen vacancies in amorphous InGaZnO₄ of low density (5.53 g/cm³)", "cell": {"name": "cell 2, site 166", "atoms_with_no_defect": "In24 Ga24 Zn24 O96", "side_Å": 12.94, "film's_density_g/cm³": 5.53}, "charge": "−1", "hydrogen_is": "H on metal", "metals_about_the_vacant_site_in_the_perfect_film": "In3Ga", "atoms_within_4_Å_of_the_defect_or_described_below,_by_their_numbers_in_this_cell,_xyz_in_Å": "the vacant site: 0.21 3.11 -0.49; H 167: 0.00 0.00 0.00; Zn 55: -0.49 4.31 -0.49; Ga 43: -0.47 -0.16 -1.61; In 18: 1.81 3.02 -1.21; In 2: -0.99 -0.64 1.51; O 140: -0.96 3.64 1.33; In 0: 0.67 2.41 1.66; O 89: 2.11 1.60 0.41; O 126: 0.55 1.17 -2.42; O 121: -0.24 -1.90 -2.00; O 145: -2.16 0.51 -1.67; In 13: 2.72 -0.41 0.57; O 156: -1.75 3.38 -2.55; O 143: -0.45 0.98 2.70; O 104: 1.76 -2.25 0.64; O 165: -1.98 -2.14 0.40; Ga 30: -0.37 2.44 -3.40; O 119: -2.95 0.19 1.25; Zn 65: 1.44 -2.65 -1.19; O 83: 2.59 -1.00 -1.75; O 154: -0.95 6.23 -0.27; O 109: 1.97 -0.38 2.70; O 95: 0.94 3.72 -3.73; O 108: 3.52 4.10 -0.63; O 91: -0.35 -2.25 2.75; In 20: -3.41 -0.95 -0.63; O 139: 1.63 -6.39 -0.60; O 161: 3.15 2.05 -2.69; Ga 32: 0.54 -6.15 0.85; In 16: -3.46 2.24 -1.59; O 158: 1.73 3.41 3.15", "about_this_form": ["A wider search in r²SCAN has since found a lower form at this site and charge.", "Its H is bonded as at charge +1, and metals nearby trap the two further electrons. Except in Ga-rich films with no In, such forms nearly always lie over their site's form at +1 in HSE06, even with the Fermi level at the conduction edge.", "The film doesn't go back once this defect is undone, so its changes include a lasting rearrangement."], "nuclei": [{"nucleus": "²H of atom 167", "is": "an H on metal", "neighbours_(and_how_many_O_each_metal_has)": "Ga at 1.69 Å (3 O), In at 1.92 Å (4 O); nearest O at 2.68 and 2.74 Å", "C_Q_MHz": {"r²SCAN": 0.062, "LAK": 0.064, "HSE06": 0.065}, "η": {"r²SCAN": 0.35, "LAK": 0.36, "HSE06": 0.35}}, {"nucleus": "¹⁷O of atom 109", "is": "the most changed O within 4 Å", "neighbours_(and_how_many_O_each_metal_has)": "Ga at 1.86 Å (5 O), Zn at 2.08 Å (5 O), In at 2.25 Å (5 O)", "from_the_defect_Å": 3.36, "in_the_perfect_film": "Ga at 1.87 Å (4 O), In at 2.11 Å (5 O), In at 2.24 Å (6 O), In at 2.42 Å (5 O)", "moved_from_there_Å": 2.99, "in_the_perfect_film_in_r²SCAN": {"C_Q_MHz": 2.83, "η": 0.59}, "C_Q_MHz": {"r²SCAN": 5.08, "LAK": 4.88, "HSE06": 5.28}, "η": {"r²SCAN": 0.78, "LAK": 0.8, "HSE06": 0.78}}, {"nucleus": "⁷¹Ga of atom 43", "is": "the nearest metal to an H on metal", "neighbours": "O at 1.80, 1.82 and 1.86 Å; H at 1.69 Å; nearest metal Ga at 3.15 Å", "from_the_defect_Å": 1.69, "in_the_perfect_film": "O at 1.82, 1.84, 1.87 and 1.87 Å; nearest metal Ga at 3.10 Å", "moved_from_there_Å": 0.2, "in_the_perfect_film_in_r²SCAN": {"C_Q_MHz": -12.0, "η": 0.66}, "C_Q_MHz": {"r²SCAN": -20.3, "LAK": -20.4, "HSE06": -21.5}, "η": {"r²SCAN": 0.76, "LAK": 0.76, "HSE06": 0.78}}, {"nucleus": "¹¹⁵In of atom 18", "is": "a metal with a share of the trapped electrons", "neighbours": "O at 2.11, 2.17, 2.21 and 2.54 Å; nearest metal Zn at 2.73 Å", "from_the_defect_Å": 1.75, "in_the_perfect_film": "O at 2.06, 2.07, 2.13, 2.21, 2.33 and 2.46 Å; nearest metal Ga at 3.05 Å", "moved_from_there_Å": 0.36, "s_electrons_gained_in_r²SCAN": 0.13, "in_the_perfect_film_in_r²SCAN": {"C_Q_MHz": 232, "η": 0.94}, "C_Q_MHz": {"r²SCAN": -284, "LAK": -292, "HSE06": -306}, "η": {"r²SCAN": 0.32, "LAK": 0.32, "HSE06": 0.31}}], "other_atoms_within_4_Å": {"columns": "the atom (and its neighbours), its distance from the defect in Å, C_Q in MHz in the perfect film in r²SCAN, the same here in r²SCAN, LAK and HSE06, and η here in r²SCAN", "rows": ["Zn 55 (2 O, was 3 O) 1.39 46.2 30.3 31.1 31.0 0.50", "In 2 (4 O and 1 H, was 5 O) 1.92 -209 235 233 248 0.92", "O 140 (InGaZn, was InGaZn2) 2.23 3.61 5.67 5.23 5.89 0.67", "In 0 (4 O, was 6 O) 2.31 -188 -175 -173 -187 0.45", "O 89 (In3, was In4) 2.58 -2.95 5.07 4.71 5.35 0.86", "O 126 (In2Ga2) 2.74 3.57 -3.20 -3.08 -3.31 0.97", "O 121 (InGaZn) 2.77 4.94 -5.15 -4.87 -5.34 0.90", "O 145 (In2Ga) 2.78 4.58 -4.62 -4.31 -4.82 0.90", "In 13 (5 O) 2.81 -205 -194 -194 -205 0.96", "O 156 (InGa2) 2.86 4.79 3.61 3.49 3.71 0.44", "O 143 (In3Zn) 2.91 2.55 3.55 3.32 3.76 0.24", "O 104 (InGaZn) 2.93 5.35 4.53 4.11 4.77 0.50", "O 165 (In3) 2.94 5.08 5.13 4.75 5.35 0.63", "Ga 30 (4 O) 3.04 -17.9 -7.1 -7.1 -7.2 0.52", "O 119 (In3Zn) 3.21 -1.70 -1.77 -1.64 -1.85 0.31", "Zn 65 (4 O) 3.24 -26.2 -22.0 -22.2 -23.0 0.27", "O 83 (In2Zn2) 3.28 2.84 2.73 2.56 2.88 0.88", "O 154 (GaZn3) 3.34 3.98 2.86 2.69 2.94 0.57", "O 95 (InGaZn, was In2GaZn) 3.38 2.77 3.44 3.28 3.60 0.92", "O 108 (In2Zn) 3.45 4.65 4.55 4.19 4.81 0.73", "O 91 (In2GaZn) 3.57 -1.98 -1.73 -1.66 -1.82 0.71", "In 20 (6 O) 3.59 -126 -123 -123 -131 0.26", "O 139 (GaZn2) 3.72 5.34 5.34 5.03 5.48 0.31", "O 161 (In2GaZn) 3.81 -1.89 -1.87 -1.78 -1.96 0.17", "Ga 32 (4 O) 3.93 17.7 19.1 19.0 19.7 0.77", "In 16 (5 O) 3.93 160 141 139 148 0.85", "O 158 (InGaZn) 3.95 4.85 4.69 4.46 4.85 0.05"]}, "run_times": ["r²SCAN ground state, with core levels and field gradients, in VASP, 2 runs (168 atoms): 434 to 1,280 s each on 16 vCPUs (Intel Xeon).", "LAK ground state, with core levels and field gradients, in VASP (168 atoms): 654 s on 16 vCPUs (Intel Xeon).", "HSE06 ground state, with core levels and field gradients, in VASP (168 atoms): 3,916 s on 16 vCPUs (AMD EPYC)."]}